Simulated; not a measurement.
{"formula": "BaGaF5", "space_group": "P2_1", "property": "spontaneous polarisation and its reversal", "method": {"name": "r²SCAN, by the Berry phase along a path from a relaxed non-polar structure, at 0 K", "program": "The DFT code, with our own scripts for that structure, the path, the branch and the barrier", "known_error": "In our tests on 22 ferroelectric phases, the polarisation at 0 K was typically 28% from the one measured at finite temperature and usually too high, by half or more in all five with barriers under 5 meV per atom. At worst it was 6.6 times the measured one in SrBi₂Ta₂O₉ and 3.5 times in Sn₂P₂S₆, or 1.9 and 2.3 times other published values, which we took up only after seeing those misses. No measurement tests the barrier or the field."}, "notes": ["The polarisation is the change from the reference, a non-polar structure halfway to the reversed crystal, on the one branch that the Berry phase follows over 7 points of a path from there to the crystal, which are interpolated and not relaxed. It is the charge that this route carries, and one that moves other atoms, or turns whole molecules, can give another size or the opposite sign.", "The reference was relaxed with its symmetry held, and is given with its own axes, origin and order of sites.", "The shifts of the crystal's sites run from the reference to the crystal, and are measured from the mean of the F atoms.", "The ideal field comes from the path's steepest slope of the energy against the polarisation, with the whole crystal turning over at once. Real crystals switch at far lower fields, by moving the walls between domains, if they don't break down first.", "Of six far references that were found, DFT was given only the two that a learned potential, PET-OMat, chose after relaxing each itself. No value here is the potential's.", "References were sought only in the crystal's primitive cell. An antipolar order that needs a larger cell wasn't tried, and could lie far lower, even below the crystal.", "The remaining notes are on the crystal's structure and ground state.", "The gap of a halide in r²SCAN is typically 25 to 35% too narrow, by our tests."], "caution": "Some of these results are doubtful; see the notes after them.", "values": {"spontaneous_polarisation_μC_per_cm2": 39.2, "switching_barrier_upper_bound_meV_per_atom": 146, "polar_well_depth_upper_bound_meV_per_atom": 6.6, "ideal_switching_field_upper_bound_MV_per_cm": 174, "its_components_along_the_axes_μC_per_cm2": {"b": -39.2}, "quanta_between_branches_μC_per_cm2": {"b": 39.3}, "shifts_along_the_polarisation_Å": {"Ba1": 0.35, "Ba2": 0.42, "Ga1": 0.17, "Ga2": 0.85, "F1": 0.54, "F2": -0.08, "F3": 0.17, "F4": 0.05, "F5": -0.33, "F6": 0.69, "F7": -0.08, "F8": 0.0, "F9": 0.27, "F10": -1.22}, "reference_band_gap_eV": 7.03, "reference_energy_above_the_crystal_meV_per_atom": 6.6, "reference_structure": {"space_group": "P2_1/c", "cell": {"a": 5.453, "b": 9.687, "c": 8.581, "beta": 120.15}, "sites": [["Ba", "4e", 0.137, 0.1683, 0.3949], ["Ga", "4e", 0.4679, 0.5174, 0.6689], ["F", "4e", 0.1764, 0.1086, 0.0907], ["F", "4e", 0.179, 0.1092, 0.7288], ["F", "4e", 0.3287, 0.6515, 0.7538], ["F", "4e", 0.3582, 0.5772, 0.1068], ["F", "4e", 0.3639, 0.6073, 0.4411]]}}, "structure": {"cell": {"a": 5.402, "b": 9.664, "c": 7.544, "beta": 91.33}, "sites": [["Ba", "2a", 0.0168, 0, 0.3872], ["Ba", "2a", 0.4773, 0.6568, 0.1383], ["Ga", "2a", 0.0226, 0.368, 0.0768], ["Ga", "2a", 0.4683, 0.7631, 0.6277], ["F", "2a", 0.0186, 0.2355, 0.8958], ["F", "2a", 0.0789, 0.4842, 0.2676], ["F", "2a", 0.1799, 0.7415, 0.7888], ["F", "2a", 0.2325, 0.4721, 0.9357], ["F", "2a", 0.2434, 0.7506, 0.4345], ["F", "2a", 0.2568, 0.9488, 0.028], ["F", "2a", 0.2701, 0.267, 0.5303], ["F", "2a", 0.3134, 0.2611, 0.1662], ["F", "2a", 0.4101, 0.9494, 0.6499], ["F", "2a", 0.4823, 0.572, 0.6454]], "relaxed_in": "r²SCAN", "starting_structure": "a guess, made by putting other elements into another crystal's structure, and relaxing or resizing it with learned potentials"}, "ground_state": {"method": "r²SCAN", "program": "dft", "energy_above_hull_meV_per_atom": 13, "magnetic_order": "none"}, "notes_on_the_results": {"notes": ["The path has a hump, 38% of the way from the crystal to the reference. It may be far smaller or absent on a better path, and another route could be easier. Without the hump, the barrier would be the reference's own height.", "The path has a gap at every point that was calculated.", "The search went on to far references, which take a large shear, or a shift of over 1.2 Å for some atom or 0.56 Å as a root mean square. Their paths' values are printed only for comparison, since a real crystal may well not switch by so long a route.", "A far one, in space group Cmce, lies 42.2 meV per atom above the crystal. Its unrelaxed path's barrier is 165 meV per atom, and it carries 39.2 μC/cm².", "A far one, in space group Cmce, lies 66.9 meV per atom above the crystal. Its unrelaxed path's barrier is 193 meV per atom, and it carries 39.2 μC/cm².", "The remaining notes are on the crystal's structure and ground state.", "The crystal lies 13 meV per atom above another structure of this formula, a measured one (COD 1529817) in space group P2_12_12_1."]}, "run_times": {"this_property": ["r²SCAN relaxation, 7 runs (28 atoms): from 7 s (32 k-points, 2 steps) to 22 s (32 k-points, 10 steps) on 16 vCPUs (AMD EPYC), summing to 1.9 min.", "r²SCAN single point, 2 runs (28 atoms, 108 k-points): 12 to 13 s each on 16 vCPUs (AMD EPYC).", "r²SCAN single point with band energies, 4 runs (28 atoms): from 9 s (32 k-points, bands at 11 k-points) to 19 s (32 k-points, bands at 54 k-points) on 16 vCPUs (AMD EPYC), summing to 57 s.", "r²SCAN single point with band energies, 2 runs (28 atoms): 19 s (24 k-points, bands at 6 k-points) and 27 s (32 k-points, bands at 11 k-points) on 4 vCPUs (AMD EPYC).", "r²SCAN single point with Berry-phase polarisation, 27 runs (28 atoms): from 10 s (60 k-points) to 20 s (75 k-points) on 16 vCPUs, summing to 7.0 min.", "r²SCAN single point with Berry-phase polarisation (28 atoms, 75 k-points): 26 s on 4 vCPUs (AMD EPYC).", "The learned potential PET-OMat, screening of polarisation-switching paths (28 atoms, 6 paths): 46 s on 4 vCPUs (AMD EPYC).", "Together these used 2.9 vCPU-hours."]}}